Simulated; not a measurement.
{"formula": "C6H5Cl2N", "space_group": "P2_1/c", "property": "electric field gradients and quadrupole couplings", "method": {"name": "r²SCAN+rVV10", "program": "dft", "known_error": "In our tests on 74 crystals, 83 quadrupole couplings of various elements lay typically 10% from the measured ones, and within 25% four times in five, though small ones can be far off."}, "notes": ["The gradients are for atoms at rest. Vzz is the tensor's principal value of largest size. A coupling is the size of eQVzz/h, for the isotope's tabulated quadrupole moment Q (Stone, IAEA, INDC(NDS)-0833, 2021). A site's number counts its element's sites in the structure's order.", "Our tests had no ²H, and no ¹⁴N in a molecule. Where water or a CH₃, NH₃ or NH₄ group turns, a measured coupling is an average, and can be far smaller.", "The remaining notes are on the crystal's structure and ground state.", "In a crystal of molecules, the gap in r²SCAN+rVV10 was typically 35 to 45% narrower than by G₀W₀ in our tests."], "caution": "Some of these results are doubtful; see the notes after them.", "values": {"sites": {"C1": {"Vzz_1e21_V_per_m2": 2.74, "asymmetry": 0.22}, "C2": {"Vzz_1e21_V_per_m2": 1.75, "asymmetry": 0.29}, "C3": {"Vzz_1e21_V_per_m2": 3.64, "asymmetry": 0.54}, "C4": {"Vzz_1e21_V_per_m2": -3.61, "asymmetry": 0.8}, "C5": {"Vzz_1e21_V_per_m2": -2.28, "asymmetry": 0.87}, "C6": {"Vzz_1e21_V_per_m2": 1.19, "asymmetry": 0.2}, "H1": {"Vzz_1e21_V_per_m2": 2.85, "asymmetry": 0.07, "isotope": "2H", "quadrupole_coupling_size_MHz": 0.197, "highest_NQR_line_MHz": 0.151}, "H2": {"Vzz_1e21_V_per_m2": 2.91, "asymmetry": 0.08, "isotope": "2H", "quadrupole_coupling_size_MHz": 0.201, "highest_NQR_line_MHz": 0.155}, "H3": {"Vzz_1e21_V_per_m2": 2.89, "asymmetry": 0.1, "isotope": "2H", "quadrupole_coupling_size_MHz": 0.2, "highest_NQR_line_MHz": 0.155}, "H4": {"Vzz_1e21_V_per_m2": 3.42, "asymmetry": 0.17, "isotope": "2H", "quadrupole_coupling_size_MHz": 0.236, "highest_NQR_line_MHz": 0.187}, "H5": {"Vzz_1e21_V_per_m2": 3.69, "asymmetry": 0.16, "isotope": "2H", "quadrupole_coupling_size_MHz": 0.255, "highest_NQR_line_MHz": 0.201}, "N": {"Vzz_1e21_V_per_m2": -8.6, "asymmetry": 0.27, "isotope": "14N", "quadrupole_coupling_size_MHz": 4.25, "highest_NQR_line_MHz": 3.47}, "Cl1": {"Vzz_1e21_V_per_m2": 34.4, "asymmetry": 0.09, "Vzz_axis": "towards a neighbouring C", "isotope": "35Cl", "quadrupole_coupling_size_MHz": 67.9, "highest_NQR_line_MHz": 34.0}, "Cl2": {"Vzz_1e21_V_per_m2": 34.3, "asymmetry": 0.09, "Vzz_axis": "towards a neighbouring C", "isotope": "35Cl", "quadrupole_coupling_size_MHz": 67.7, "highest_NQR_line_MHz": 33.9}}}, "structure": {"cell": {"a": 12.944, "b": 3.736, "c": 18.442, "beta": 134.95}, "sites": [["C", "4e", 0.1022, 0.1303, 0.1595], ["C", "4e", 0.1117, 0.0405, 0.2371], ["C", "4e", 0.2205, 0.2199, 0.6828], ["C", "4e", 0.2426, 0.1064, 0.3373], ["C", "4e", 0.3536, 0.154, 0.7841], ["C", "4e", 0.3621, 0.245, 0.8619], ["H", "4e", 0.002, 0.0826, 0.0802], ["H", "4e", 0.0202, 0.5796, 0.7195], ["H", "4e", 0.4631, 0.1998, 0.9411], ["H", "4e", 0.4516, 0.6356, 0.2523], ["H", "4e", 0.4467, 0.0798, 0.1221], ["N", "4e", 0.4729, 0.0214, 0.8066], ["Cl", "4e", 0.2043, 0.1038, 0.5839], ["Cl", "4e", 0.2573, -0.0015, 0.4363]], "relaxed_in": "r²SCAN+rVV10", "starting_structure": "a measured one from the Crystallography Open Database"}, "ground_state": {"method": "r²SCAN+rVV10", "program": "dft", "energy_above_hull_meV_per_atom": 274, "magnetic_order": "none"}, "notes_on_the_results": {"notes": ["By Löwdin's projections, Cl1's p orbital along the axis of Vzz holds 1.29 electrons, and the two across it 1.94 each on average; Cl2's p orbital along the axis of Vzz holds 1.29 electrons, and the two across it 1.94 each on average. These counts move charge from anions to cations, so they compare only between sites with like neighbours, and to about 0.03 electron. In our tests such counts followed large changes of a gradient, but not always those of about 10%.", "Where the asymmetry is near 1, Vzz's sign and axis say little."]}, "run_times": {"this_property": ["r²SCAN+rVV10 single point with electric field gradients (56 atoms, 56 k-points): 24 s on 16 vCPUs (Intel Xeon).", "r²SCAN+rVV10 single point (56 atoms, 56 k-points): 26 s on 16 vCPUs (AMD EPYC).", "Together these used 13 vCPU-minutes."]}}